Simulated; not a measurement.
{"material": "amorphous SiO₂/largely crystalline HfO₂ with an oxide layer of 75% Ti and 25% Ce", "family": "dipole layers between amorphous silica and largely crystalline hafnia", "design": {"dopant": "Ti", "codopant": "Ce", "share": 25}, "added_cations_1e14_per_cm2": {"Ce": 1.81, "Ti": 5.44}, "method": "Learned potentials made this structure. NEP89 quenched the two films, and PET-MAD relaxed them, and then, with every mass set to 25 u, melted the middle of the stack at 5000 K, held it at 3200 K for 4.5 ps, cooled it to 1400 K in 9 ps and then to 100 K, and relaxed it. r²SCAN at 500 eV (PAW, Γ point, dipole correction) then relaxed it for up to 12 steps, towards 0.12 eV/Å. Atoms tagged 0 stayed where the potentials put them, and those tagged 2 moved as one body. The undoped stacks' and crystalline oxides' values were calculated beforehand in the DFT code, with the same PAW files. A threshold shift is the vacuum step of a blank, which is the same stack with a layer of HfO₂, less this stack's.", "check_against_measurements": "This method missed its check: for six elements, differences between mean shifts were 0.32 V off, where 0.25 was allowed and predicting no change gives 0.44. That supports a large change's direction, and not its size. The other quantities are unchecked. No measured shift was compared for Ce. Measured with Ti alone, in other stacks: about +0.25 V for 1 nm of its oxide (Maeng et al., Applied Physics Letters 96, 082905, 2010).", "limits": "There is no silicon channel, gate metal or fixed charge, and the layer was put at the interface by hand. The potentials have no explicit long-range electrostatics. PET-MAD's energies favour large dipoles more than r²SCAN's do, so it probably exaggerates differences between layers. The slab's free faces can set its gap. The melt's height is fixed by an assumed volume for each oxide, which the added thickness mostly repeats.", "note": "This is one small glass. Its step scatters from glass to glass by 0.6 to 1.2 V, depending on the layer, so only the mean of many is a prediction. A state's shares are as the DFT code divides it among the atoms, and another division would give other shares.", "zero_of_the_shifts": "The blank only adds HfO₂ to HfO₂, which should shift nothing, yet its vacuum step lies 0.26 ± 0.05 V from that of the stack with no layer, for an unknown cause. So the zero of these shifts is unsure by about that much, and those from the blank were mostly more negative than the measured ones.", "threshold_shift_of_all_cells_V": {"mean": -0.278, "standard_error": 0.061, "cells": 122, "mean_from_the_stack_with_no_layer": -0.015}, "left_out_of_the_mean_because": "the gap was under 0.2 eV", "r2SCAN": {"vacuum_step_hafnia_less_silica_eV": -0.143, "slab_gap_eV": 0.035, "highest_filled_state_shares": {"Si": 0.0, "O": 0.94, "Hf": 0.05, "Ti": 0.0, "Ce": 0.0}, "lowest_empty_state_shares": {"Si": 0.0, "O": 0.04, "Hf": 0.0, "Ti": 0.0, "Ce": 0.96}, "threshold_shift_V": -0.708, "largest_force_left_eV_per_angstrom": 0.058, "dopants": {"Ce": {"effective_coordination_number": 4.75, "oxygen_bond_angstrom": 2.231, "share_of_its_oxygens_on_Si": 0.58, "share_of_its_oxygens_on_Hf": 0.33}, "Ti": {"effective_coordination_number": 4.22, "oxygen_bond_angstrom": 1.861, "share_of_its_oxygens_on_Si": 0.5, "share_of_its_oxygens_on_Hf": 0.42}}, "Si_O_Si_bridges": 38, "oxygens_on_one_Si": 20, "O_O_bonds": 0}, "structure_from_the_learned_potentials": {"cell_angstrom": [10.5, 10.5, 29.0], "elements": "Si O Si O O O O O O Si O O O O Si Si O Si O Si O O O O Si O Si Si O O Si O O Si Si Si O O O Si O Si O O O Si Si Si Si O O O O O O O O O O O Si Si O O Si O O Si O O O O O O O Hf Hf O O Hf O O O Hf O O Hf O Hf O O Hf O Hf O O Hf Hf O O Hf O O Hf O O O O Hf Hf Hf O O O O O Hf O Hf O O O O O O O O Hf Hf O O O Hf Hf Hf O O O O O O Hf Hf O O Ti O Ti O O O Ti O Ce O O O O O O O O Ti O Ti O Ti Ce", "tags": "000101000011010100011110011110011111011001010010000110010001110111100011112121111121212121212111112212112121222211122122222112111221221212221222111111111111111111111111", "positions_angstrom": [[9.522, 5.212, 6.358], [1.116, 10.161, 7.569], [8.882, 2.516, 6.351], [8.538, 10.114, 12.827], [2.77, 6.05, 5.526], [0.587, 3.116, 11.616], [8.828, 3.955, 5.574], [6.67, 3.954, 8.924], [2.35, 8.626, 5.644], [1.227, 9.735, 5.979], [1.184, 5.561, 15.716], [8.312, 6.797, 12.748], [7.623, 1.512, 6.084], [4.518, 8.342, 10.05], [9.323, 7.994, 6.298], [3.188, 4.518, 9.105], [2.025, 3.406, 5.263], [4.542, 7.228, 8.809], [2.175, 1.933, 7.314], [4.618, 1.593, 11.845], [8.652, 1.027, 10.618], [0.62, 1.916, 9.277], [9.936, 8.859, 15.039], [5.944, 7.46, 7.99], [6.15, 8.318, 6.61], [4.632, 10.429, 11.618], [9.83, 6.732, 12.168], [10.233, 7.844, 9.429], [2.592, 0.232, 9.58], [8.635, 5.38, 7.726], [1.447, 2.0, 5.857], [6.851, 9.605, 10.224], [5.736, 2.047, 10.74], [5.556, 9.183, 11.048], [0.409, 3.361, 10.037], [0.535, 4.766, 14.463], [1.71, 0.561, 5.136], [4.132, 3.237, 9.344], [5.756, 8.331, 12.38], [3.375, 7.465, 6.094], [9.518, 6.581, 5.516], [8.851, 1.112, 12.262], [7.717, 8.217, 6.19], [4.105, 5.826, 9.521], [3.365, 7.484, 7.719], [2.111, 4.739, 6.24], [2.563, 10.165, 14.81], [8.258, 4.146, 8.701], [6.875, 0.624, 7.25], [3.033, 4.495, 7.535], [9.944, 7.774, 7.804], [8.02, 2.365, 12.762], [1.694, 4.37, 9.713], [5.924, 9.937, 6.703], [8.842, 2.826, 7.949], [9.479, 9.203, 9.912], [4.935, 7.755, 5.639], [0.576, 4.932, 6.738], [10.242, 9.147, 5.61], [1.312, 8.054, 9.748], [8.27, 10.235, 9.716], [5.648, 2.708, 9.286], [5.98, 1.523, 8.243], [9.755, 6.665, 10.499], [7.608, 6.358, 14.168], [9.417, 4.062, 9.891], [0.13, 8.156, 12.338], [1.67, 0.915, 8.466], [10.326, 1.927, 5.98], [8.086, 10.448, 8.096], [9.902, 3.76, 15.073], [1.662, 9.825, 13.477], [6.317, 0.006, 14.466], [6.634, 9.269, 18.381], [1.42, 4.71, 23.86], [10.298, 7.868, 19.778], [8.426, 6.155, 22.329], [8.427, 3.703, 19.808], [3.274, 9.101, 18.246], [8.608, 5.328, 18.518], [1.595, 3.727, 19.571], [10.185, 9.462, 18.178], [6.669, 2.319, 21.854], [10.32, 2.691, 19.637], [1.414, 2.266, 23.797], [8.418, 1.192, 20.239], [3.169, 3.562, 23.436], [1.358, 6.49, 20.295], [6.67, 3.569, 23.44], [1.258, 1.152, 19.995], [4.924, 9.96, 23.856], [6.672, 2.613, 19.766], [10.167, 7.562, 21.838], [3.172, 7.501, 19.688], [6.703, 7.611, 14.803], [1.506, 8.935, 19.889], [8.404, 10.45, 18.663], [4.895, 10.27, 18.698], [6.674, 10.289, 22.043], [8.426, 9.967, 23.854], [3.707, 1.986, 16.268], [3.174, 5.033, 22.044], [10.298, 4.167, 17.888], [6.61, 7.689, 19.75], [10.17, 10.288, 22.032], [8.736, 6.269, 15.324], [3.168, 2.312, 21.848], [9.962, 6.809, 18.052], [4.924, 0.903, 22.334], [10.174, 8.816, 23.422], [1.421, 0.9, 22.321], [10.162, 2.316, 21.842], [3.215, 1.292, 18.249], [7.795, 3.986, 17.204], [8.4, 6.354, 20.258], [8.422, 2.274, 23.806], [4.924, 6.151, 22.333], [5.502, 2.594, 15.761], [3.175, 8.814, 23.426], [6.684, 7.567, 21.847], [3.177, 7.56, 21.844], [3.176, 10.285, 22.036], [4.918, 4.712, 23.864], [3.844, 9.158, 14.591], [7.252, 6.739, 17.96], [1.423, 7.519, 23.792], [4.969, 1.149, 20.231], [1.596, 10.253, 18.349], [3.263, 2.687, 19.749], [8.433, 7.523, 23.804], [6.673, 5.039, 22.05], [4.885, 8.839, 20.098], [8.421, 0.907, 22.328], [1.423, 6.146, 22.325], [6.714, 3.044, 14.113], [4.916, 2.269, 23.81], [2.859, 1.292, 14.548], [4.929, 7.52, 23.802], [8.423, 4.717, 23.861], [10.172, 5.033, 22.04], [4.949, 6.404, 20.186], [6.679, 8.817, 23.432], [10.169, 3.563, 23.432], [1.424, 9.96, 23.847], [10.441, 1.068, 12.859], [1.664, 4.984, 17.445], [4.885, 0.283, 16.638], [1.542, 2.263, 12.874], [9.72, 1.672, 17.936], [6.742, 1.345, 18.179], [7.942, 2.045, 15.467], [10.205, 9.558, 13.494], [4.987, 3.603, 19.457], [8.636, 7.994, 16.562], [8.472, 8.879, 19.979], [6.77, 5.005, 13.97], [0.1, 5.624, 13.1], [1.875, 10.241, 16.262], [2.771, 3.589, 17.005], [8.041, 10.183, 16.566], [5.158, 2.296, 13.154], [2.689, 6.247, 18.098], [5.602, 8.953, 14.127], [1.69, 3.706, 13.912], [6.652, 0.819, 16.189], [3.002, 1.839, 11.802], [9.142, 3.032, 16.599], [2.234, 9.327, 11.118]]}, "structure_after_r2SCAN": {"cell_angstrom": [10.5, 10.5, 29.0], "elements": "Si O Si O O O O O O Si O O O O Si Si O Si O Si O O O O Si O Si Si O O Si O O Si Si Si O O O Si O Si O O O Si Si Si Si O O O O O O O O O O O Si Si O O Si O O Si O O O O O O O Hf Hf O O Hf O O O Hf O O Hf O Hf O O Hf O Hf O O Hf Hf O O Hf O O Hf O O O O Hf Hf Hf O O O O O Hf O Hf O O O O O O O O Hf Hf O O O Hf Hf Hf O O O O O O Hf Hf O O Ti O Ti O O O Ti O Ce O O O O O O O O Ti O Ti O Ti Ce", "tags": "000101000011010100011110011110011111011001010010000110010001110111100011112121111121212121212111112212112121222211122122222112111221221212221222111111111111111111111111", "positions_angstrom": [[9.522, 5.212, 6.358], [1.116, 10.161, 7.569], [8.882, 2.516, 6.351], [8.635, 10.083, 12.781], [2.77, 6.05, 5.526], [0.61, 3.117, 11.613], [8.828, 3.955, 5.574], [6.67, 3.954, 8.924], [2.35, 8.626, 5.644], [1.227, 9.735, 5.979], [1.301, 5.493, 15.666], [8.461, 6.758, 12.661], [7.623, 1.512, 6.084], [4.52, 8.353, 10.039], [9.323, 7.994, 6.298], [3.195, 4.509, 9.106], [2.025, 3.406, 5.263], [4.542, 7.228, 8.809], [2.175, 1.933, 7.314], [4.69, 1.58, 11.848], [8.719, 1.003, 10.578], [0.634, 1.919, 9.273], [10.119, 8.803, 14.929], [5.944, 7.46, 7.99], [6.15, 8.318, 6.61], [4.66, 10.409, 11.609], [9.981, 6.689, 12.102], [10.275, 7.839, 9.407], [2.584, 0.221, 9.592], [8.635, 5.38, 7.726], [1.447, 2.0, 5.857], [6.865, 9.61, 10.198], [5.782, 2.028, 10.725], [5.594, 9.174, 11.037], [0.418, 3.363, 10.041], [0.705, 4.724, 14.384], [1.71, 0.561, 5.136], [4.143, 3.233, 9.339], [5.824, 8.271, 12.322], [3.375, 7.465, 6.094], [9.518, 6.581, 5.516], [8.954, 1.087, 12.216], [7.717, 8.217, 6.19], [4.108, 5.828, 9.52], [3.365, 7.484, 7.719], [2.111, 4.739, 6.24], [2.676, 10.099, 14.701], [8.258, 4.146, 8.701], [6.875, 0.624, 7.25], [3.033, 4.495, 7.535], [9.944, 7.774, 7.804], [8.128, 2.343, 12.71], [1.701, 4.376, 9.708], [5.924, 9.937, 6.703], [8.842, 2.826, 7.949], [9.477, 9.152, 9.913], [4.935, 7.755, 5.639], [0.576, 4.932, 6.738], [10.242, 9.147, 5.61], [1.363, 8.106, 9.683], [8.297, 10.213, 9.703], [5.659, 2.707, 9.286], [5.98, 1.523, 8.243], [9.896, 6.611, 10.438], [7.758, 6.298, 14.078], [9.421, 4.054, 9.887], [0.281, 8.127, 12.232], [1.67, 0.915, 8.466], [10.326, 1.927, 5.98], [8.086, 10.448, 8.096], [10.105, 3.629, 14.895], [1.796, 9.789, 13.331], [6.408, -0.084, 14.342], [6.751, 9.194, 18.28], [1.53, 4.602, 23.72], [10.426, 7.759, 19.656], [8.535, 6.047, 22.19], [8.506, 3.591, 19.609], [3.374, 8.991, 18.097], [8.712, 5.224, 18.346], [1.729, 3.626, 19.372], [10.306, 9.35, 18.04], [6.778, 2.211, 21.714], [10.425, 2.598, 19.5], [1.523, 2.159, 23.657], [8.536, 1.098, 20.101], [3.278, 3.454, 23.296], [1.465, 6.381, 20.131], [6.78, 3.461, 23.3], [1.377, 1.068, 19.852], [5.033, 9.853, 23.717], [6.774, 2.492, 19.65], [10.276, 7.454, 21.699], [3.277, 7.399, 19.542], [6.878, 7.547, 14.728], [1.626, 8.846, 19.765], [8.528, 10.352, 18.542], [4.991, 10.145, 18.565], [6.783, 10.181, 21.903], [8.535, 9.859, 23.714], [3.855, 1.895, 16.16], [3.283, 4.925, 21.905], [10.408, 4.054, 17.758], [6.755, 7.594, 19.607], [10.279, 10.18, 21.893], [8.921, 6.178, 15.195], [3.277, 2.204, 21.709], [10.083, 6.697, 17.926], [5.033, 0.796, 22.194], [10.282, 8.708, 23.283], [1.53, 0.793, 22.182], [10.271, 2.208, 21.703], [3.334, 1.186, 18.106], [7.964, 3.935, 16.936], [8.506, 6.238, 20.102], [8.531, 2.166, 23.666], [5.033, 6.044, 22.193], [5.661, 2.512, 15.717], [3.284, 8.706, 23.287], [6.793, 7.459, 21.708], [3.286, 7.453, 21.704], [3.284, 10.177, 21.896], [5.027, 4.605, 23.725], [3.918, 9.062, 14.491], [7.38, 6.662, 17.805], [1.532, 7.411, 23.652], [5.08, 1.034, 20.083], [1.703, 10.158, 18.23], [3.378, 2.563, 19.63], [8.542, 7.415, 23.665], [6.782, 4.932, 21.911], [4.99, 8.713, 19.965], [8.53, 0.8, 22.188], [1.532, 6.039, 22.186], [6.846, 3.009, 14.085], [5.025, 2.162, 23.67], [2.984, 1.217, 14.443], [5.038, 7.412, 23.663], [8.532, 4.61, 23.721], [10.281, 4.926, 21.9], [5.071, 6.302, 20.032], [6.788, 8.709, 23.293], [10.278, 3.455, 23.292], [1.533, 9.853, 23.707], [10.554, 1.007, 12.763], [1.813, 4.857, 17.387], [5.02, 0.17, 16.509], [1.646, 2.271, 12.825], [9.844, 1.568, 17.805], [6.887, 1.26, 18.034], [8.099, 1.915, 15.34], [10.304, 9.528, 13.399], [5.092, 3.484, 19.316], [8.821, 7.902, 16.463], [8.596, 8.772, 19.833], [6.905, 4.96, 13.862], [0.285, 5.615, 13.035], [1.955, 10.176, 16.13], [2.885, 3.485, 16.842], [8.162, 10.063, 16.443], [5.263, 2.266, 13.148], [2.879, 6.116, 17.968], [5.706, 8.86, 14.088], [1.914, 3.726, 13.803], [6.794, 0.73, 16.094], [3.088, 1.874, 11.743], [9.319, 2.929, 16.441], [2.312, 9.281, 11.1]]}, "run_times": ["melt and quench of 2 cells with the learned potential PET-MAD, 64 runs (168 atoms): 2,931 to 5,860 s each on 4 vCPUs (AMD EPYC).", "r²SCAN relaxation, 128 runs (168 atoms): 215 to 11,271 s each on 16 vCPUs (AMD EPYC, Intel Xeon).", "HSE06 single point, 4 runs (168 atoms): 455 to 694 s each on 16 vCPUs (AMD EPYC)."]}